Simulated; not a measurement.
{"material": "a (100) superlattice of rutile TiO₂ and GeO₂, with 5 and 1 planes of cations in turn, stress-free", "wanted": "its energy against competing phases", "series": ["a (100) superlattice of rutile TiO₂ and another oxide, with 5 and 1 planes of cations in turn, stress-free: that oxide changes", "a (hkl) superlattice of rutile TiO₂ and GeO₂, with 5 and 1 planes of cations in turn, stress-free: the layers' plane changes", "a (100) superlattice of rutile TiO₂ and GeO₂, stress-free: the number of planes of each changes"], "method": "Plane-wave PAW DFT in VASP 6.6.1 (a patched build, r10), at 0 K and without spin, in a neutral periodic cell, Ti₁₀Ge₂O₂₄. It has a cutoff of 600 eV, mostly the GW potentials, a correction for Pulay stress, and 18 k-points, moved a quarter of a step off Γ. The learned potential PET-MAD searched for distortions from 34 shaken starts, and PBEsol relaxed its lowest minimum. Each functional relaxed the atoms and the lattice itself, and went on downhill wherever a vibration at Γ was unstable, alone or with a strain, whose stiffness was taken from the learned potential. So only distortions with this cell's period were tried. Each other phase has its own search and relaxations, in a cell and on a k-mesh of its own. HSE06's energies are for the r²SCAN+rVV10 structures, as PBEsol's on a fine k-mesh plus the hybrid's change from it on a coarse one.", "definitions": "A formula unit is that of the undoped host, TiO₂, with its share of any added or missing atoms. Energies have no zero-point or thermal part, and no surfaces. A cell's framework is the bonds of the cations on Ti's sites, up to 1.3 times each one's mean length. The cell counts as its phase while it keeps most of the ideal framework's bonds, gains few others, and keeps roughly its shape, so it may be tilted, distorted, or rebuilt around a dopant. Coordinations are Hoppe's effective ones. Other compounds of these elements, which weren't tried, may lie lower.", "known_errors": ["Against measurements, where the first method is judged by marks that were set beforehand.", "The enthalpy from undoped rutile to anatase, brookite and α-PbO₂-type TiO₂, in r²SCAN+rVV10, PBEsol, the LDA and HSE06: 3 changes are off by 169%, 287%, 240% and 305% of their mean size (mark 50%); the sign is right in 0, 0, 0 and 0 of 3 (mark 100%). That misses.", "No superlattice has a check against measurements.", "No energy of splitting has a check against measurements.", "In four cases, finer k-meshes moved these energies by up to 1.5 meV per formula unit (6% of that difference), and HSE06's by up to 4 meV (1% of that one).", "The learned potential slightly favours polar forms. Of the first 135 cells that were searched again from another seed, two ended lower, by 1 and 4 meV per formula unit. "], "a_formula_unit_could_split_into": {"rutile TiO₂": 0.833, "rutile GeO₂": 0.167}, "its energy over the compounds into which it could split, in meV per formula unit": {"r²SCAN+rVV10": 7.9, "PBEsol": 1.9, "LDA": 2.8, "HSE06": 10.4, "methods_agree_on_the_sign": "yes"}, "each_phase_in_r²SCAN+rVV10": {"rutile": {"space_group": "P2/m", "a_b_c_A": [4.564, 4.556, 2.935], "volume_per_formula_unit_A3": 30.51, "mean_bond_A_and_coordination": {"Ti": [1.951, 6.0], "Ge": [1.904, 6.0]}, "framework's_bonds": {"ideal": 72, "lost": 0, "new": 0}, "largest_shift_from_an_ideal_site_A": 0.08, "HSE06_gap_eV": 3.3}, "rutile TiO₂": {"space_group": "P4_2/mnm", "a_b_c_A": [4.584, 4.584, 2.951], "volume_per_formula_unit_A3": 31.0, "mean_bond_A_and_coordination": {"Ti": [1.954, 6.0]}, "framework's_bonds": {"ideal": 48, "lost": 0, "new": 0}, "largest_shift_from_an_ideal_site_A": 0.0, "HSE06_gap_eV": 3.4}, "rutile GeO₂": {"space_group": "P4_2/mnm", "a_b_c_A": [4.404, 4.404, 2.875], "volume_per_formula_unit_A3": 27.87, "mean_bond_A_and_coordination": {"Ge": [1.887, 6.0]}, "framework's_bonds": {"ideal": 48, "lost": 0, "new": 0}, "largest_shift_from_an_ideal_site_A": 0.0, "HSE06_gap_eV": 3.77}}, "run_times": ["a search with the learned potential PET-MAD, 3 runs (24 to 36 atoms): 45 to 105 s each on 16 vCPUs (AMD EPYC).", "PBEsol relaxation in VASP, 2 runs (36 atoms): 789 to 937 s each on 32 vCPUs (AMD EPYC).", "PBEsol forces on displaced atoms in VASP, 4 runs (36 atoms): 1,157 to 2,286 s each on 32 vCPUs (AMD EPYC, Intel Xeon).", "r²SCAN+rVV10 relaxation in VASP (36 atoms): 2,285 s on 32 vCPUs (AMD EPYC).", "PBEsol permittivity and Born charges by perturbation theory in VASP, 2 runs (36 atoms): 2,892 to 3,172 s each on 32 vCPUs (AMD EPYC, Intel Xeon).", "r²SCAN+rVV10 forces on displaced atoms in VASP, 8 runs (36 atoms): 875 to 1,709 s each on 32 vCPUs (AMD EPYC, Intel Xeon).", "r²SCAN+rVV10 forces on a crystal that slides across the grid in VASP, 4 runs (24 to 36 atoms): 154 to 907 s each on 16 vCPUs (AMD EPYC, Intel Xeon).", "r²SCAN+rVV10 relaxation under constant forces in VASP (36 atoms): 1,338 s on 32 vCPUs (Intel Xeon).", "r²SCAN+rVV10 levels on a fine mesh in VASP (36 atoms): 543 s on 32 vCPUs (AMD EPYC).", "PBEsol relaxation under constant forces in VASP (36 atoms): 555 s on 32 vCPUs (AMD EPYC).", "PBEsol levels on a fine mesh in VASP, 2 runs (36 atoms): 329 to 382 s each on 32 vCPUs (AMD EPYC).", "LDA relaxation in VASP (36 atoms): 657 s on 32 vCPUs (Intel Xeon).", "LDA forces on displaced atoms in VASP, 3 runs (36 atoms): 1,313 to 1,544 s each on 32 vCPUs (AMD EPYC).", "LDA permittivity and Born charges by perturbation theory in VASP (36 atoms): 2,730 s on 32 vCPUs (AMD EPYC).", "LDA relaxation under constant forces in VASP (36 atoms): 720 s on 32 vCPUs (AMD EPYC).", "LDA levels on a fine mesh in VASP (36 atoms): 184 s on 32 vCPUs (Intel Xeon).", "HSE06 single point in VASP, 3 runs (24 to 36 atoms): 557 to 1,596 s each on 32 vCPUs (AMD EPYC, Intel Xeon).", "dielectric-dependent hybrid single point in VASP (36 atoms): 1,580 s on 32 vCPUs (AMD EPYC).", "PBEsol relaxation in VASP, 6 runs (24 atoms): 185 to 577 s each on 16 vCPUs (AMD EPYC, Intel Xeon).", "PBEsol forces on displaced atoms in VASP, 9 runs (24 atoms): 512 to 931 s each on 16 vCPUs (AMD EPYC, Intel Xeon).", "r²SCAN+rVV10 relaxation in VASP, 4 runs (24 atoms): 936 to 1,492 s each on 16 vCPUs (AMD EPYC, Intel Xeon).", "PBEsol permittivity and Born charges by perturbation theory in VASP, 2 runs (24 atoms): 937 to 1,226 s each on 16 vCPUs (AMD EPYC).", "r²SCAN+rVV10 forces on displaced atoms in VASP, 4 runs (24 atoms): 676 to 924 s each on 16 vCPUs (AMD EPYC, Intel Xeon).", "LDA relaxation in VASP, 2 runs (24 atoms): 311 to 877 s each on 16 vCPUs (AMD EPYC).", "LDA forces on displaced atoms in VASP, 2 runs (24 atoms): 286 to 407 s each on 16 vCPUs (AMD EPYC, Intel Xeon).", "PBEsol levels on a fine mesh in VASP, 2 runs (24 atoms): 126 to 295 s each on 16 vCPUs (AMD EPYC, Intel Xeon)."]}